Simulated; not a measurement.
{"formula": "Sr2Ca6Pd", "space_group": "Fm-3m", "property": "plasma frequency and Fermi velocity", "method": {"name": "r²SCAN", "program": "The DFT code and BoltzTraP2 26.3.1", "known_error": "In our tests on 28 metals, its plasma frequencies missed the measured ones by 13% in the median and were mostly too high, most of all in the magnets Fe and FeSn, at 1.7 and 2.6 times the measured."}, "notes": ["BoltzTraP2 interpolated the bands from 145 irreducible k-points. The sums over the Fermi surface are at 300 K, without spin–orbit coupling. The plasma frequency is Drude's, unscreened. All electrons are taken to have one mean free path λ, which isn't calculated. Correlations that make electrons heavier are left out.", "These are the figures of the magnetic order that is given, and can change much with that order.", "The remaining notes are on the crystal's structure and ground state.", "r²SCAN can give a metal moments that are too large, or that the real one lacks, and can choose the wrong order."], "values": {"plasma_frequency_eV": 3.08, "rms_fermi_velocity_1e5_m_per_s": 5.24, "resistivity_times_mean_free_path_1e-16_ohm_m2": 28.4, "spin_polarisation_of_current_percent": 13}, "structure": {"cell": {"a": 11.473}, "sites": [["Sr", "8c", 0.25, 0.25, 0.25], ["Ca", "24e", 0.2486, 0, 0], ["Pd", "4a", 0, 0, 0]], "relaxed_in": "r²SCAN", "starting_structure": "a calculated one from the Alexandria database"}, "ground_state": {"method": "r²SCAN", "program": "dft", "energy_above_hull_meV_per_atom": 15, "magnetic_order": "ferromagnetic"}, "notes_on_the_results": {"notes": ["The mean plasma frequency is 2.31 eV for the majority spin and 2.03 eV for the minority spin, which add in squares. In these sums the two spins have 0.24 and 0.32 states per eV and atom, with root-mean-square velocities of 6.02 and 4.57 × 10⁵ m/s. With one relaxation time, the current's spin polarisation is 13%, in favour of the majority spin."]}, "run_times": {"this_property": ["r²SCAN single point with band energies, 7 runs (9 atoms, 6×6×6 k-mesh, spin-polarised): from 18 s (bands at 16 k-points) to 43 s (bands at 320 k-points) on 16 vCPUs (AMD EPYC), summing to 3.4 min.", "BoltzTraP2, band interpolation and Boltzmann transport, 4 runs (9 atoms): from 5 s (14 bands, 16 irreducible k-points) to 8 s (14 bands, 72 irreducible k-points) on 4 vCPUs (AMD EPYC), summing to 25 s.", "Together these used 56 vCPU-minutes."]}}